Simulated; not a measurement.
{"material": "amorphous SiO₂/largely crystalline HfO₂ with an oxide layer of Tc", "family": "dipole layers between amorphous silica and largely crystalline hafnia", "design": {"dopant": "Tc", "codopant": null, "share": 50}, "added_cations_1e14_per_cm2": {"Tc": 7.26}, "method": "Learned potentials made this structure. NEP89 quenched the two films, and PET-MAD relaxed them, and then, with every mass set to 25 u, melted the middle of the stack at 5000 K, held it at 3200 K for 4.5 ps, cooled it to 1400 K in 9 ps and then to 100 K, and relaxed it. r²SCAN at 500 eV (PAW, Γ point, dipole correction) then relaxed it for up to 12 steps, towards 0.12 eV/Å. Atoms tagged 0 stayed where the potentials put them, and those tagged 2 moved as one body. The undoped stacks' and crystalline oxides' values were calculated beforehand in the DFT code, with the same PAW files. A threshold shift is the vacuum step of a blank, which is the same stack with a layer of HfO₂, less this stack's. In trials with Tc alone, no chain of bonds joined the silica to the hafnia in 8 of 11 cells. The shift of such a cell is that of two separate faces with the oxide between them, and not of a bonded gate stack.", "check_against_measurements": "This method missed its check: for six elements, differences between mean shifts were 0.32 V off, where 0.25 was allowed and predicting no change gives 0.44. That supports a large change's direction, and not its size. The other quantities are unchecked. No measured shift was compared for Tc.", "limits": "There is no silicon channel, gate metal or fixed charge, and the layer was put at the interface by hand. The potentials have no explicit long-range electrostatics. PET-MAD's energies favour large dipoles more than r²SCAN's do, so it probably exaggerates differences between layers. The slab's free faces can set its gap. The melt's height is fixed by an assumed volume for each oxide, which the added thickness mostly repeats.", "note": "This is one small glass. Its step scatters from glass to glass by 0.6 to 1.2 V, depending on the layer, so only the mean of many is a prediction. A state's shares are as the DFT code divides it among the atoms, and another division would give other shares.", "zero_of_the_shifts": "The blank only adds HfO₂ to HfO₂, which should shift nothing, yet its vacuum step lies 0.26 ± 0.05 V from that of the stack with no layer, for an unknown cause. So the zero of these shifts is unsure by about that much, and those from the blank were mostly more negative than the measured ones.", "r2SCAN": {"vacuum_step_hafnia_less_silica_eV": -1.53, "slab_gap_eV": 1.19, "highest_filled_state_shares": {"O": 0.94, "Si": 0.0, "Hf": 0.06, "Tc": 0.0}, "lowest_empty_state_shares": {"O": 0.47, "Si": 0.0, "Hf": 0.04, "Tc": 0.49}, "threshold_shift_V": -0.088, "largest_force_left_eV_per_angstrom": 0.112, "dopants": {"Tc": {"effective_coordination_number": 3.95, "oxygen_bond_angstrom": 1.724, "share_of_its_oxygens_on_Si": 0.06, "share_of_its_oxygens_on_Hf": 0.41}}, "Si_O_Si_bridges": 47, "oxygens_on_one_Si": 2, "O_O_bonds": 0}, "structure_from_the_learned_potentials": {"cell_angstrom": [10.5, 10.5, 33.0], "elements": "O O O O O O Si Si O Si Si O Si Si O O O Si O O O O O Si O Si O O O O O O Si O O Si Si Si O Si O O O O Si O O O Si O O Si Si Si O Si O O O Si O Si O O O Si O O O Si O O O Hf O Hf O O Hf O O O O O Hf Hf O O O O O O Hf O Hf O O O O Hf O O O O O O Hf Hf Hf Hf O O Hf O O O Hf Hf O O O Hf O O O Hf Hf Hf O Hf O O O Hf Hf O O Hf O O O O O Hf O O Tc O Tc O O O O O O Tc O O O O Tc O O O O Tc Tc O O Tc O Tc O O O O O O O O", "tags": "010010110101110000001111100001100101110110010101000011100010001111111111211221122212122212112112111122211112121122222122212122222121121112112111111111111111111111111111111111111111", "positions_angstrom": [[6.141, 8.973, 7.665], [1.388, 4.191, 10.237], [9.391, 1.949, 9.425], [10.166, 5.298, 6.619], [4.482, 6.986, 10.669], [6.963, 2.756, 8.777], [8.35, 3.172, 9.496], [0.801, 10.056, 13.355], [1.742, 6.793, 5.847], [5.146, 8.491, 10.326], [8.683, 5.002, 7.225], [8.807, 0.444, 11.484], [9.4, 3.65, 13.618], [3.234, 8.678, 13.911], [5.403, 3.307, 6.82], [3.148, 7.397, 8.024], [1.824, 9.548, 8.348], [3.17, 6.574, 6.619], [3.683, 3.306, 8.797], [4.172, 9.455, 9.414], [5.722, 9.317, 11.562], [8.683, 2.232, 13.509], [8.31, 4.806, 13.212], [2.671, 3.14, 10.112], [6.449, 7.717, 9.638], [0.199, 6.823, 6.369], [8.494, 9.266, 6.941], [4.538, 7.1, 5.89], [6.724, 8.22, 5.37], [3.214, 3.126, 11.695], [0.209, 3.808, 12.657], [7.877, 6.436, 7.004], [0.592, 8.653, 8.935], [2.389, 1.507, 10.219], [10.077, 9.801, 9.418], [9.031, 0.413, 9.901], [1.507, 7.727, 11.73], [5.453, 10.317, 12.795], [7.638, 0.006, 9.179], [8.165, 4.966, 11.599], [4.597, 9.557, 13.952], [3.407, 5.007, 6.871], [8.854, 4.558, 8.798], [1.39, 6.156, 12.121], [5.357, 8.448, 6.308], [9.973, 3.286, 18.022], [4.016, 9.436, 6.65], [0.98, 1.473, 15.391], [8.147, 7.855, 6.159], [7.968, 3.675, 6.54], [6.979, 1.038, 6.832], [7.304, 10.127, 7.653], [2.919, 1.479, 11.807], [5.793, 6.26, 9.976], [6.938, 0.292, 13.32], [4.506, 4.257, 7.786], [0.11, 7.644, 7.771], [5.345, 5.358, 8.7], [9.604, 5.558, 11.085], [3.329, 9.028, 8.098], [9.567, 7.525, 5.391], [6.842, 2.643, 7.168], [8.088, 3.436, 11.052], [9.785, 10.463, 13.815], [4.387, 0.918, 12.23], [8.52, 0.693, 13.056], [4.751, 3.015, 18.477], [1.874, 9.418, 14.442], [1.212, 7.783, 10.147], [0.569, 4.91, 11.488], [0.461, 8.8, 12.36], [1.697, 0.76, 12.637], [10.318, 3.532, 27.628], [5.069, 6.725, 23.396], [2.197, 2.739, 23.177], [10.316, 10.222, 26.103], [5.067, 9.104, 25.816], [5.573, 0.323, 21.661], [8.652, 6.598, 23.496], [5.066, 6.382, 25.617], [5.067, 3.852, 25.806], [6.815, 3.533, 27.626], [6.814, 2.462, 23.585], [8.566, 9.107, 25.81], [6.845, 3.972, 22.215], [6.816, 4.971, 26.097], [10.319, 6.338, 27.568], [10.314, 1.089, 27.58], [9.794, 1.149, 19.513], [1.566, 9.102, 25.811], [10.261, 5.177, 24.025], [3.392, 5.131, 23.933], [1.566, 7.63, 27.2], [3.26, 7.661, 23.54], [1.094, 2.039, 19.285], [8.568, 3.857, 25.814], [4.554, 2.62, 22.115], [10.324, 7.693, 23.412], [5.308, 7.968, 21.841], [6.787, 9.139, 22.206], [5.074, 1.131, 25.619], [8.567, 6.385, 25.614], [3.314, 8.778, 27.63], [3.548, 5.339, 17.303], [5.635, 5.604, 19.031], [0.722, 3.329, 20.685], [8.109, 1.235, 20.383], [1.567, 2.383, 27.205], [4.856, 1.598, 20.135], [5.066, 7.631, 27.203], [9.86, 3.932, 15.164], [6.847, 5.201, 23.946], [10.319, 4.969, 26.097], [3.317, 6.336, 27.572], [1.571, 6.38, 25.614], [10.315, 8.78, 27.627], [3.316, 10.216, 26.102], [3.261, 4.25, 22.133], [6.816, 6.339, 27.571], [6.817, 8.78, 27.629], [8.568, 1.137, 25.619], [5.152, 1.217, 23.461], [1.568, 3.85, 25.81], [6.976, 7.765, 23.725], [3.318, 3.53, 27.627], [3.318, 4.968, 26.097], [8.566, 7.635, 27.199], [5.068, 2.385, 27.201], [3.319, 1.088, 27.571], [8.622, 1.323, 23.534], [1.563, 1.13, 25.622], [6.736, 10.422, 23.953], [8.587, 5.124, 21.995], [6.817, 10.223, 26.104], [10.311, 4.01, 22.283], [8.706, 2.624, 21.867], [5.136, 5.169, 21.986], [8.567, 2.384, 27.206], [10.405, 2.417, 23.629], [6.597, 2.746, 20.534], [6.821, 1.09, 27.579], [7.962, 6.854, 18.88], [2.493, 8.844, 20.494], [1.542, 6.735, 23.58], [10.085, 5.896, 17.203], [5.853, 7.217, 16.608], [8.51, 8.15, 19.773], [2.906, 1.78, 20.161], [1.454, 1.149, 23.472], [8.455, 0.073, 22.013], [6.334, 7.156, 13.924], [2.927, 8.265, 12.353], [10.134, 8.43, 19.493], [1.484, 5.365, 22.098], [6.789, 1.092, 18.669], [5.279, 6.654, 15.133], [3.21, 4.762, 20.06], [2.018, 2.858, 17.647], [8.335, 7.698, 21.501], [5.983, 10.135, 16.35], [7.315, 0.178, 17.2], [1.649, 0.058, 18.44], [7.391, 9.551, 20.051], [4.457, 10.301, 19.086], [8.207, 1.212, 16.209], [9.4, 4.41, 16.866], [2.355, 2.277, 15.969], [7.74, 4.538, 17.02], [1.328, 0.506, 21.947], [2.899, 9.462, 18.987], [6.799, 5.605, 11.06], [4.28, 4.695, 18.671], [10.433, 0.083, 24.028], [5.287, 4.977, 15.147], [3.671, 1.221, 15.958], [8.287, 9.331, 17.646], [3.572, 7.341, 14.789], [2.674, 3.582, 14.955], [3.198, 0.413, 23.884], [3.035, 8.183, 17.915]]}, "structure_after_r2SCAN": {"cell_angstrom": [10.5, 10.5, 33.0], "elements": "O O O O O O Si Si O Si Si O Si Si O O O Si O O O O O Si O Si O O O O O O Si O O Si Si Si O Si O O O O Si O O O Si O O Si Si Si O Si O O O Si O Si O O O Si O O O Si O O O Hf O Hf O O Hf O O O O O Hf Hf O O O O O O Hf O Hf O O O O Hf O O O O O O Hf Hf Hf Hf O O Hf O O O Hf Hf O O O Hf O O O Hf Hf Hf O Hf O O O Hf Hf O O Hf O O O O O Hf O O Tc O Tc O O O O O O Tc O O O O Tc O O O O Tc Tc O O Tc O Tc O O O O O O O O", "tags": "010010110101110000001111100001100101110110010101000011100010001111111111211221122212122212112112111122211112121122222122212122222121121112112111111111111111111111111111111111111111", "positions_angstrom": [[6.141, 8.973, 7.665], [1.382, 4.21, 10.244], [9.391, 1.949, 9.425], [10.166, 5.298, 6.619], [4.472, 6.992, 10.668], [6.963, 2.756, 8.777], [8.35, 3.173, 9.496], [0.804, 10.09, 13.352], [1.742, 6.793, 5.847], [5.143, 8.492, 10.331], [8.683, 5.002, 7.225], [8.816, 0.46, 11.483], [9.384, 3.686, 13.625], [3.236, 8.733, 13.919], [5.403, 3.307, 6.82], [3.148, 7.397, 8.024], [1.824, 9.548, 8.348], [3.17, 6.574, 6.619], [3.683, 3.306, 8.797], [4.172, 9.455, 9.414], [5.719, 9.314, 11.57], [8.686, 2.259, 13.516], [8.293, 4.831, 13.206], [2.659, 3.154, 10.105], [6.44, 7.722, 9.633], [0.199, 6.823, 6.369], [8.494, 9.266, 6.941], [4.538, 7.1, 5.89], [6.724, 8.22, 5.37], [3.21, 3.131, 11.682], [0.202, 3.847, 12.679], [7.877, 6.436, 7.004], [0.592, 8.653, 8.935], [2.373, 1.522, 10.2], [10.077, 9.801, 9.418], [9.032, 0.415, 9.899], [1.507, 7.75, 11.742], [5.454, 10.342, 12.78], [7.638, 0.006, 9.179], [8.159, 4.979, 11.591], [4.598, 9.616, 13.958], [3.407, 5.007, 6.871], [8.854, 4.558, 8.798], [1.385, 6.18, 12.13], [5.357, 8.448, 6.308], [9.846, 3.595, 18.088], [4.016, 9.436, 6.65], [0.982, 1.585, 15.437], [8.147, 7.855, 6.159], [7.968, 3.675, 6.54], [6.979, 1.038, 6.832], [7.304, 10.127, 7.653], [2.917, 1.489, 11.78], [5.782, 6.266, 9.975], [6.938, 0.323, 13.303], [4.506, 4.257, 7.786], [0.11, 7.644, 7.771], [5.345, 5.358, 8.7], [9.6, 5.575, 11.085], [3.329, 9.028, 8.098], [9.567, 7.525, 5.391], [6.842, 2.643, 7.168], [8.092, 3.447, 11.049], [9.79, 10.499, 13.816], [4.383, 0.921, 12.183], [8.524, 0.723, 13.05], [4.652, 3.182, 18.682], [1.88, 9.477, 14.447], [1.22, 7.801, 10.157], [0.565, 4.934, 11.494], [0.46, 8.818, 12.376], [1.694, 0.789, 12.623], [10.163, 3.699, 27.806], [4.921, 6.89, 23.577], [1.896, 2.952, 23.226], [10.161, 10.39, 26.28], [4.912, 9.271, 25.993], [5.377, 0.488, 21.866], [8.524, 6.789, 23.678], [4.911, 6.549, 25.794], [4.912, 4.02, 25.984], [6.659, 3.7, 27.803], [6.65, 2.642, 23.752], [8.411, 9.275, 25.988], [6.733, 4.181, 22.394], [6.661, 5.138, 26.274], [10.164, 6.506, 27.746], [10.159, 1.256, 27.757], [9.65, 1.418, 19.66], [1.41, 9.27, 25.989], [10.134, 5.362, 24.201], [3.231, 5.272, 24.087], [1.41, 7.797, 27.377], [3.126, 7.832, 23.777], [0.933, 2.327, 19.39], [8.412, 4.025, 25.991], [4.341, 2.784, 22.344], [10.184, 7.884, 23.618], [5.148, 8.135, 22.026], [6.622, 9.307, 22.37], [4.919, 1.299, 25.796], [8.411, 6.552, 25.791], [3.158, 8.946, 27.808], [3.657, 5.534, 17.411], [5.681, 5.712, 19.252], [0.502, 3.602, 20.781], [7.975, 1.455, 20.537], [1.411, 2.551, 27.382], [4.648, 1.8, 20.355], [4.911, 7.799, 27.38], [9.797, 3.99, 15.194], [6.7, 5.368, 24.125], [10.163, 5.136, 26.274], [3.162, 6.503, 27.749], [1.416, 6.547, 25.791], [10.16, 8.947, 27.804], [3.161, 10.384, 26.279], [3.116, 4.454, 22.238], [6.66, 6.506, 27.748], [6.662, 8.948, 27.806], [8.412, 1.304, 25.796], [5.016, 1.407, 23.64], [1.413, 4.018, 25.987], [6.834, 7.942, 23.898], [3.162, 3.697, 27.804], [3.162, 5.136, 26.274], [8.41, 7.802, 27.376], [4.913, 2.552, 27.378], [3.164, 1.255, 27.749], [8.421, 1.492, 23.699], [1.407, 1.297, 25.799], [6.598, 10.598, 24.129], [8.47, 5.316, 22.18], [6.662, 10.39, 26.281], [10.199, 4.171, 22.472], [8.557, 2.818, 22.066], [4.998, 5.337, 22.158], [8.412, 2.552, 27.383], [10.209, 2.568, 23.86], [6.415, 2.897, 20.757], [6.666, 1.257, 27.756], [7.986, 7.089, 19.018], [2.347, 8.946, 20.586], [1.405, 6.905, 23.756], [9.89, 6.141, 17.035], [5.914, 7.192, 16.58], [8.419, 8.401, 19.951], [2.73, 2.126, 20.342], [1.273, 1.322, 23.629], [8.287, 0.266, 22.167], [6.3, 7.194, 13.881], [2.926, 8.294, 12.366], [10.048, 8.718, 19.765], [1.35, 5.555, 22.257], [6.748, 1.274, 18.775], [5.277, 6.679, 15.112], [3.144, 5.017, 20.168], [1.88, 3.05, 17.712], [8.197, 7.895, 21.663], [6.002, 10.262, 16.488], [7.313, 0.354, 17.335], [1.502, 0.301, 18.656], [7.22, 9.738, 20.202], [4.268, 10.544, 19.278], [8.204, 1.375, 16.334], [9.266, 4.607, 16.829], [2.29, 2.477, 16.041], [7.6, 4.692, 16.923], [1.134, 0.738, 22.071], [2.736, 9.655, 19.116], [6.794, 5.613, 11.048], [4.283, 4.892, 18.83], [10.309, 0.244, 24.16], [5.229, 5.004, 15.073], [3.658, 1.489, 16.087], [8.301, 9.544, 17.877], [3.58, 7.409, 14.821], [2.568, 3.792, 15.034], [2.984, 0.628, 24.033], [2.897, 8.459, 17.957]]}, "run_times": ["melt and quench of 2 cells with the learned potential PET-MAD, 64 runs (180 atoms): 2,883 to 8,793 s each on 4 vCPUs (AMD EPYC, Intel Xeon).", "r²SCAN relaxation, 114 runs (180 atoms): 167 to 1,161 s each on 16 vCPUs (AMD EPYC, Intel Xeon).", "HSE06 single point, 4 runs (180 atoms): 916 to 1,909 s each on 16 vCPUs (AMD EPYC, Intel Xeon).", "r²SCAN relaxation (180 atoms): 895 s on 16 vCPUs (AMD EPYC)."]}